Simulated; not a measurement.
{"formula": "C16H6S6", "space_group": "P2_1/c", "property": "Bader charges", "method": {"name": "r²SCAN+rVV10, with Bader's analysis of the density", "program": "our DFT code", "known_error": "In our tests on over 100 crystals, our DFT code's and VASP's mean charges of an element differed by 0.01 e in the median, and by about 0.3 e at most, in perchlorates, where our DFT code's match a calculation with all the electrons."}, "notes": ["Sites are numbered by element in the order of the structure's list, and are given only where an element's atoms differ by 0.05 e or more.", "A Bader charge is not an oxidation state: in a salt it's usually smaller, and in an alloy it also counts how the atoms share the space.", "Our own script averages the atoms' charges, and gives any maximum of the density on a bond between two like atoms of a non-metal or metalloid to those atoms.", "The remaining notes are on the crystal's structure and ground state.", "In a crystal of molecules, the gap in r²SCAN+rVV10 was typically 35 to 45% narrower than by G₀W₀ in our tests."], "values": {"mean_charges_e": {"C": -0.14, "H": 0.09, "S": 0.29}, "charges_of_unlike_sites_e": {"C1": 0.07, "C2": -0.18, "C3": -0.26, "C4": -0.18, "C5": -0.17, "C6": 0.02, "C7": -0.18, "C8": -0.25}, "mean_basin_volumes_Å3": {"C": 10.6, "H": 6.4, "S": 24.4}}, "structure": {"cell": {"a": 11.614, "b": 3.864, "c": 17.109, "beta": 112.64}, "sites": [["C", "4e", 0.063, 0.0469, 0.0054], ["C", "4e", 0.118, -0.0039, 0.9448], ["C", "4e", 0.1483, 0.2016, 0.0769], ["C", "4e", 0.206, 0.5917, 0.3357], ["C", "4e", 0.2409, 0.1114, 0.9713], ["C", "4e", 0.2536, 0.6447, 0.272], ["C", "4e", 0.2914, 0.0612, 0.9091], ["C", "4e", 0.3738, 0.5277, 0.2975], ["H", "4e", 0.1351, 0.2214, 0.6335], ["H", "4e", 0.2039, 0.7687, 0.2116], ["H", "4e", 0.4345, 0.5395, 0.2631], ["S", "4e", 0.064, 0.6756, 0.3433], ["S", "4e", 0.2907, 0.2189, 0.5719], ["S", "4e", 0.4301, 0.1419, 0.8986]], "relaxed_in": "r²SCAN+rVV10", "starting_structure": "a measured one from the Crystallography Open Database"}, "ground_state": {"method": "r²SCAN+rVV10", "program": "our DFT code", "energy_above_hull_meV_per_atom": 234, "magnetic_order": "none"}, "run_times": {"this_property": ["Our DFT code, r²SCAN+rVV10 single point with Bader charges (56 atoms, 60 k-points): 34 s on 16 vCPUs (Intel Xeon)."]}}